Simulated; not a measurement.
{"material": "amorphous Ta₆₄Al₁₉Hf₁₇ oxide", "family": "amorphous high-κ oxides", "design": {"base": "Ta", "second": "Al", "second_percent": 19, "third": "Hf", "third_percent": 17, "fourth": null, "fourth_percent": 0, "nitrogen": 0}, "nominal_atomic_percent": {"Al": 5.89, "Hf": 5.27, "O": 68.99, "Ta": 19.84}, "method": "One cell of this glass, which learned potentials quenched from the melt and DFT then relaxed. One cell's values scatter about the glass's. Springs kept the hot anions from pairing. So fast a quench leaves more disorder than a real glass has, and the composition may really crystallise or unmix. VASP then calculated the cells in r²SCAN+rVV10 at one k-point, without spin. A cell counts as relaxed if no force is over 0.15 eV/Å. A learned potential proposes how the ions follow a strain or a field, and directions in which it slides are pinned. That can leave one cell's modulus a fifth too high. The moduli are Voigt's averages, an upper bound. Neighbours are counted within 1.32 times the cation's usual distance to its three nearest anions, and their means are over the cations. The mean bond length averages each kind of bond's median. The formation energy is from the elements' crystals and molecules, whose runs had their own cutoff and k-meshes, with no correction. The electrons' responses are plain r²SCAN's. The spectrum is of independent electrons on a finer mesh, with the empty bands raised by HSE06's shift. Tauc's line is fitted where α is 30,000 to 200,000 per cm, and no gap is given where it ends well below the cells' lowest transitions. The index is at 633 nm, from ε∞ in a finite field, with that spectrum's dispersion.", "check_against_measurements": {"summary": "Against measurements on dense films and bulk glasses of oxides and oxynitrides, this method's mean error, and its root-mean-square error in a change, were: density 1% low and 5% (45 cases); Young's modulus 18% low and 21% (29 cases); index 1% high and 3% (34 cases); dielectric constant κ 3% low and 37% (76 cases); Tauc gap 13% low and 23% (31 cases, and 1 with no value). Over amorphous materials of all sorts, they were 1% high and 2% for 50 bond lengths, and 1% high and 13% for 53 coordination numbers. No formation energy or thermal conductivity was compared.", "properties": {"density": {"bar": "met", "least_change_taken_as_resolved": "12%"}, "Young's modulus": {"bar": "missed, with an error in a change of 21% (23% among films), against a bar of 11% and 64% for predicting no change", "least_change_taken_as_resolved": "26%"}, "refractive index": {"bar": "missed, with an error in a change of 4.1% among films, against a bar of 3.5% and 19% for predicting no change", "least_change_taken_as_resolved": "7%"}, "dielectric constant κ": {"bar": "missed, with an error in a change of 37% (45% among films), against a bar of 15% and 90% for predicting no change", "least_change_taken_as_resolved": "57%"}, "Tauc gap": {"bar": "missed, with an error in a change of 23%, against a bar of 9% and 39% for predicting no change", "least_change_taken_as_resolved": "26%"}, "mean bond length": {"bar": "missed, with an error in a change of 2.7% among films, against a bar of 2% and 22% for predicting no change", "least_change_taken_as_resolved": "4%"}, "mean coordination number": {"bar": "missed, with an error in a change of 13% (15% among films), against a bar of 10% and 69% for predicting no change", "least_change_taken_as_resolved": "17%"}}}, "atoms_in_the_cell": {"Al": 6, "Hf": 5, "O": 69, "Ta": 20}, "density_g_per_cm3": 7.304, "youngs_modulus_gpa": 110.626, "mean_coordination": 5.613, "mean_bond_length_angstrom": 1.982, "formation_energy_ev_per_atom": -3.139, "static_dielectric_constant": 15.266, "refractive_index": 2.023, "tauc_gap_ev": 4.763, "bulk_modulus_gpa": 76.836, "shear_modulus_gpa": 43.898, "electronic_dielectric_constant": 3.947, "hse06_gap_between_levels_at_gamma_ev": 4.514, "failures": [], "structure_from_the_learned_potential": {"cubic_cell_side_angstrom": 11.024, "positions_angstrom": {"Al": [[7.548, 2.625, 6.71], [0.721, 7.101, 2.773], [7.513, 1.262, 9.723], [9.926, 4.326, 5.953], [5.768, 8.687, 10.237], [8.292, 9.265, 0.229]], "Hf": [[2.288, 9.296, 7.529], [0.721, 7.602, 10.548], [3.099, 4.832, 0.896], [3.2, 0.57, 5.469], [2.196, 3.196, 8.769]], "O": [[6.322, 3.865, 6.462], [3.671, 10.897, 7.463], [10.84, 5.666, 6.535], [6.342, 6.781, 6.15], [4.644, 9.302, 2.767], [4.18, 2.935, 8.42], [3.062, 0.108, 1.11], [2.385, 3.366, 2.515], [8.259, 10.707, 10.048], [10.902, 7.077, 8.878], [5.034, 1.279, 5.887], [2.395, 7.882, 9.071], [3.019, 4.359, 5.441], [11.001, 3.313, 4.976], [5.64, 7.2, 9.085], [2.302, 1.097, 9.475], [9.316, 2.915, 6.84], [1.341, 0.093, 6.437], [4.975, 3.463, 4.11], [6.376, 9.697, 0.66], [8.437, 6.4, 7.906], [8.725, 2.393, 10.328], [10.646, 0.631, 10.517], [4.335, 5.587, 2.251], [0.649, 8.552, 6.483], [1.176, 2.509, 7.17], [7.082, 1.33, 7.923], [4.098, 0.988, 3.478], [7.444, 7.911, 10.45], [6.34, 5.471, 4.066], [4.259, 5.426, 10.276], [3.021, 3.243, 10.658], [3.936, 8.065, 7.172], [0.342, 3.375, 9.847], [8.411, 9.158, 1.989], [2.296, 7.743, 2.314], [1.615, 10.753, 3.306], [2.827, 9.586, 5.292], [7.282, 5.246, 1.466], [10.692, 6.876, 1.313], [8.874, 6.468, 3.024], [0.881, 9.982, 9.035], [7.521, 1.777, 5.195], [5.719, 10.007, 9.008], [4.234, 8.347, 0.112], [9.291, 9.025, 7.862], [6.607, 8.176, 4.021], [5.951, 9.779, 6.182], [1.761, 6.055, 0.192], [6.696, 0.111, 3.304], [1.597, 9.31, 0.343], [10.432, 0.138, 4.96], [4.127, 6.672, 4.797], [8.889, 5.785, 10.535], [5.967, 1.771, 10.279], [4.473, 5.485, 7.301], [6.87, 2.746, 2.674], [9.07, 7.732, 5.593], [4.98, 3.55, 0.973], [2.271, 5.164, 8.517], [10.034, 0.667, 7.805], [1.957, 1.903, 4.487], [6.576, 4.504, 9.462], [0.134, 8.405, 3.785], [8.529, 5.002, 5.261], [9.98, 8.959, 10.628], [10.023, 3.881, 1.434], [1.034, 5.544, 3.538], [1.007, 1.602, 1.139]], "Ta": [[3.291, 9.058, 1.507], [6.642, 9.477, 2.563], [7.361, 6.239, 9.366], [10.849, 1.515, 6.374], [5.055, 3.371, 10.03], [5.861, 4.454, 2.442], [5.083, 7.996, 5.589], [1.495, 0.157, 10.748], [5.596, 11.02, 7.474], [10.402, 2.537, 0.055], [10.156, 7.278, 7.181], [6.087, 1.762, 4.056], [7.927, 6.635, 4.626], [1.689, 3.961, 4.273], [9.946, 10.191, 9.073], [0.726, 9.802, 4.808], [2.429, 1.321, 2.576], [3.678, 6.408, 8.708], [9.19, 5.581, 1.335], [5.048, 4.918, 5.567]]}}, "structure_relaxed_by_dft": {"cubic_cell_side_angstrom": 10.951, "positions_angstrom": {"Al": [[7.535, 2.461, 6.69], [0.777, 7.087, 2.727], [7.484, 1.206, 9.716], [9.789, 4.327, 5.908], [5.612, 8.56, 10.278], [8.445, 9.144, 0.17]], "Hf": [[2.302, 9.111, 7.441], [0.81, 7.546, 10.432], [3.118, 4.804, 0.88], [3.154, 0.536, 5.439], [2.214, 3.149, 8.7]], "O": [[6.301, 3.551, 5.975], [3.573, 10.76, 7.456], [10.786, 5.605, 6.472], [6.139, 6.805, 5.884], [4.494, 9.085, 3.213], [4.21, 2.8, 8.372], [3.076, 0.095, 1.203], [2.369, 3.392, 2.528], [8.23, 10.57, 9.997], [10.933, 7.048, 8.743], [4.954, 1.234, 5.956], [2.474, 7.78, 9.01], [2.974, 4.388, 5.456], [10.849, 3.295, 4.94], [5.652, 7.141, 9.044], [2.351, 1.064, 9.457], [9.257, 2.913, 6.82], [1.303, 0.009, 6.307], [4.813, 3.576, 3.957], [5.553, 9.634, 0.928], [8.355, 6.37, 7.865], [8.689, 2.338, 10.317], [10.616, 0.607, 10.454], [4.41, 5.663, 2.084], [0.643, 8.46, 6.366], [1.271, 2.409, 7.072], [7.031, 1.264, 7.95], [4.067, 1.123, 3.558], [7.296, 7.927, 10.583], [6.309, 5.517, 3.895], [4.299, 5.298, 10.152], [3.034, 3.197, 10.579], [3.833, 7.806, 6.993], [0.369, 3.32, 9.756], [8.158, 9.471, 1.835], [2.348, 7.744, 2.338], [1.71, 10.683, 3.447], [3.002, 9.423, 5.31], [7.25, 5.2, 1.204], [10.666, 6.898, 1.306], [8.65, 6.535, 2.934], [0.93, 9.874, 8.973], [7.564, 1.452, 5.279], [5.579, 9.909, 9.092], [4.121, 7.912, 0.134], [9.232, 8.956, 7.838], [6.603, 8.311, 4.009], [5.81, 9.599, 6.253], [1.717, 5.938, 0.192], [6.433, 0.355, 3.269], [1.794, 9.205, 0.323], [10.278, 0.161, 4.858], [3.989, 6.586, 4.609], [8.968, 5.941, 10.449], [5.958, 1.699, 10.314], [4.674, 5.293, 7.248], [7.022, 2.942, 2.943], [9.049, 7.789, 5.514], [4.95, 3.411, 1.023], [2.334, 5.097, 8.355], [10.003, 0.682, 7.692], [1.838, 1.919, 4.488], [6.626, 4.419, 9.378], [0.062, 8.381, 3.648], [8.433, 5.083, 5.245], [10.061, 8.879, 10.544], [10.01, 3.914, 1.435], [0.989, 5.552, 3.539], [0.998, 1.568, 1.179]], "Ta": [[3.459, 8.959, 1.504], [6.462, 9.632, 2.603], [7.342, 6.18, 9.385], [10.809, 1.549, 6.219], [5.052, 3.298, 9.976], [5.902, 4.463, 2.321], [4.759, 8.155, 5.151], [1.535, 0.122, 10.714], [5.499, 10.878, 7.51], [10.374, 2.526, 0.096], [10.058, 7.211, 7.109], [6.078, 1.995, 4.279], [7.772, 6.717, 4.654], [1.651, 3.979, 4.281], [9.954, 10.186, 8.951], [0.6, 9.736, 4.748], [2.443, 1.356, 2.61], [3.762, 6.322, 8.548], [9.165, 5.619, 1.343], [5.008, 4.997, 5.407]]}}, "run_times": ["melt and quench on the learned potential PET-MAD-S 1.6 (with VASP's single points, to correct its pressure), 6 runs (100 to 103 atoms): 7,349 to 7,965 s each on 4 vCPUs (AMD EPYC).", "r²SCAN+rVV10 relaxation in VASP, 6 runs (100 to 103 atoms): 754 to 2,781 s each on 16 vCPUs (AMD EPYC).", "r²SCAN response to a field in VASP, 4 runs (100 to 103 atoms): 1,223 to 2,346 s each on 16 vCPUs (AMD EPYC, Intel Xeon).", "r²SCAN+rVV10 force constants in VASP, 4 runs (100 to 103 atoms): 585 to 1,251 s each on 16 vCPUs (AMD EPYC, Intel Xeon).", "r²SCAN+rVV10 elastic constants in VASP, 6 runs (100 to 103 atoms): 920 to 1,562 s each on 16 vCPUs (AMD EPYC, Intel Xeon).", "HSE06 levels in VASP, 4 runs (100 to 103 atoms): 149 to 267 s each on 16 vCPUs (AMD EPYC, Intel Xeon).", "r²SCAN optical spectrum in VASP, 4 runs (100 to 103 atoms): 781 to 1,202 s each on 16 vCPUs (AMD EPYC)."]}